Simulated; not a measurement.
{"film": "amorphous InGaZnO₄ of low density (5.24 g/cm³)", "defect": "one added H", "method": "Plane-wave PAW DFT in VASP 6.6.1, with the potentials In_d, Ga_d_GW, Zn, O and H, at 450 eV, in a periodic amorphous cell of about 72 metal atoms, made self-consistent at the one k-point (¼, ¼, ¼). Each run begins with a rough one in PBEsol, which in a charged cell gives a BRMIX warning, as it starts from neutral atoms. Every run is a single point at a structure that r²SCAN relaxed in our DFT code, in a cell that a learned potential had quenched. A defect's structure is a minimum from a search about one site. It needn't be the lowest there, nor its charge the stable one. The cell has one defect for about 100 O, and a uniform background cancels any charge. Its O are matched to the perfect film's by the least movement, which also names any vacant site, and a distance from the defect is from the nearest of that site and its H. The O K edge is the absorption of X-rays by one O's 1s electron, in the dipole approximation, as the mean of three polarisations. The cell is made self-consistent, without spin, with a whole 1s electron or half of one taken from that O and from the cell, in the meta-GGA r²SCAN or LAK. With that density held, the empty levels are found at four special k-points. A line's energy is its level, plus the cost in total energy of the whole hole in the same functional, plus one constant for each method, which puts crystalline ZnO's highest peak at 537.6 eV, the median of seven published spectra, which span 1.1 eV. Lines are Gaussians, 1 eV wide at half height, and there are no vibrations or excitations of a second electron. Everything is for 528 to 548 eV. The edge is where the cross-section first reaches 0.25 Mb, the mean energy is weighted by it, and a peak is a maximum that stands out by 3% of the highest. An initial-state shift is the depth of r²SCAN's 1s level with no hole, less the mean in the perfect cell. For that, the levels of the half of the atoms that lie furthest from the defect are aligned with the perfect cell's. The O is the hydroxyl's, or at a vacancy the one within 4 Å whose level the vacancy changes most, up or down. It's compared with the O at the same site of the perfect film. A film's spectrum would be the mean over all its O. The initial-state shifts aren't corrected for the charged defect's periodic images or background. In, Ga and Zn count as bonded to O within 2.65, 2.35 and 2.5 Å, and to H within 2.45, 2.2 and 2.25, and H to O within 1.3.", "film's_making": "The film is modelled by 8 cubic, periodic and stoichiometric cells of 168 atoms, with no surface and no hydrogen of their own. A learned potential cooled each from a melt, at 10 K/ps from 1,900 to 700 K, in a swollen box that it then released, which left it less dense, with wider voids. r²SCAN relaxed the cells to zero pressure, though a cube keeps a shear stress of about 1 GPa, and aged them: it put a vacancy (neutral, and +2) or a proton at each O, or a hydride beside each metal atom, relaxed, undid that and relaxed again, and kept any form that was over 0.04 eV lower with no O–O or metal–metal bond. A wider search can still find lower ones. A sputtered or ALD film isn't made so, and its structure may differ.", "known_errors": "At three sites in r²SCAN with a whole hole, a 3×3×3 mesh in place of the four k-points changed the cross-section by 1% on average, and moved the edge and peaks by at most 0.1 eV, though a faint peak can come or go. No larger cell was tried, and no second code has repeated a spectrum.", "lab_check": "Six measured peaks of crystalline β-Ga₂O₃, In₂O₃ and Mg(OH)₂ were compared with our nearest ones. On the scale that we had fixed beforehand, from the highest peaks of ZnO and MgO, r²SCAN's with a whole hole were 1.0 eV off on average, or 30% of the peaks' spacing, which misses our bar of 15%. That matched different peaks of MgO, so after seeing the spectra we set the scale here on ZnO alone. On it the miss is 0.5 eV (15%) with a whole hole in either functional, which is no fresh test. Half a hole does as well on the oxides, but gives no separate first peak in the hydroxide. The heights weren't checked, and we found no measured spectrum of a film like these or of a defect.", "series": "O K edges: added H atoms in amorphous InGaZnO₄ of low density (5.24 g/cm³)", "cell": {"name": "cell 1, site 125", "atoms_with_no_defect": "In24 Ga24 Zn24 O96", "side_Å": 13.43, "film's_density_g/cm³": 5.24}, "charge": "+1", "hydrogen_is": "a hydroxyl", "atoms_within_4_Å_of_the_defect_or_described_below,_by_their_numbers_in_this_cell,_xyz_in_Å": "H 168: 0.00 0.00 0.00; O 155: -0.61 -0.12 0.75; O 125: 1.20 -0.12 -2.03; Zn 50: -0.47 1.81 1.81; In 11: -0.02 -2.04 1.68; In 6: -2.72 0.36 0.11; O 157: 1.04 -2.66 -0.01; O 83: 0.58 2.77 0.55; Zn 62: -0.56 -0.32 -2.81; O 108: -2.19 -0.20 -1.89; Zn 56: 1.77 -1.94 -1.61; O 89: -2.42 1.98 1.41; Ga 44: 2.14 1.29 -2.73; O 115: 0.86 -1.35 3.39; Ga 27: 2.29 2.99 0.07; O 92: 0.41 1.45 3.54; O 160: 2.92 2.17 -1.37", "O": "atom 155", "is": "a hydroxyl's O", "neighbours_(and_how_many_O_each_metal_has)": "Zn at 2.20 Å (4 O), In at 2.21 Å (5 O), In at 2.26 Å (5 O); H at 0.975 Å", "from_the_defect_Å": 0.97, "in_the_perfect_film": "Zn at 1.95 Å (4 O), In at 2.05 Å (5 O), In at 2.07 Å (5 O)", "moved_from_there_Å": 0.25, "initial-state_shift_in_r²SCAN_eV": 1.42, "of_which_the_change_from_the_perfect_film_eV": 1.88, "absorption_in_the_perfect_film": {"cross-section_in_Mb_at_every_0.5_eV_from_528_eV": {"r²SCAN, whole hole": "0.00 0.00 0.00 0.00 0.02 0.07 0.15 0.29 0.60 0.92 0.96 0.76 0.61 0.59 0.59 0.66 0.75 0.69 0.62 0.64 0.64 0.66 0.73 0.66 0.58 0.56 0.53 0.49 0.46 0.39 0.33 0.31 0.31 0.31 0.32 0.32 0.29 0.29 0.29 0.29 0.30", "r²SCAN, half a hole": "0.00 0.00 0.00 0.01 0.04 0.10 0.18 0.30 0.55 0.86 0.94 0.83 0.75 0.66 0.66 0.77 0.79 0.75 0.77 0.80 0.74 0.78 0.86 0.81 0.77 0.74 0.70 0.68 0.60 0.50 0.44 0.40 0.39 0.40 0.39 0.34 0.32 0.32 0.32 0.32 0.33", "LAK, whole hole": "0.00 0.00 0.00 0.01 0.03 0.09 0.17 0.36 0.70 0.93 0.87 0.67 0.63 0.63 0.63 0.71 0.71 0.63 0.60 0.61 0.58 0.63 0.69 0.60 0.54 0.52 0.49 0.47 0.43 0.37 0.33 0.32 0.32 0.31 0.33 0.32 0.29 0.29 0.29 0.29 0.31"}, "peaks_in_eV_(and_Mb)": {"r²SCAN, whole hole": "532.8 (0.99), 536.0 (0.75), 539.0 (0.73)", "r²SCAN, half a hole": "532.8 (0.95), 535.8 (0.80), 537.4 (0.80), 539.0 (0.86)", "LAK, whole hole": "532.6 (0.94), 535.7 (0.73), 538.9 (0.69)"}, "edge_eV": {"r²SCAN, whole hole": 531.39, "r²SCAN, half a hole": 531.31, "LAK, whole hole": 531.27}, "mean_energy_eV": {"r²SCAN, whole hole": 538.18, "r²SCAN, half a hole": 538.41, "LAK, whole hole": 538.1}}, "absorption_with_the_defect": {"cross-section_in_Mb_at_every_0.5_eV_from_528_eV": {"r²SCAN, whole hole": "0.00 0.00 0.00 0.00 0.00 0.00 0.00 0.00 0.00 0.03 0.09 0.22 0.56 0.97 1.23 1.38 1.27 1.10 1.05 0.99 0.95 0.91 0.90 0.79 0.63 0.56 0.57 0.54 0.47 0.39 0.35 0.35 0.35 0.35 0.35 0.36 0.35 0.30 0.27 0.29 0.29", "r²SCAN, half a hole": "0.00 0.00 0.00 0.00 0.00 0.00 0.00 0.00 0.01 0.04 0.09 0.20 0.43 0.73 0.86 0.79 0.72 0.84 0.99 1.15 1.17 1.16 1.35 1.30 1.01 0.86 0.84 0.80 0.67 0.55 0.50 0.48 0.45 0.43 0.44 0.45 0.39 0.34 0.35 0.34 0.32", "LAK, whole hole": "0.00 0.00 0.00 0.00 0.00 0.00 0.00 0.00 0.01 0.05 0.11 0.25 0.63 1.03 1.28 1.40 1.27 1.08 0.98 0.92 0.90 0.87 0.84 0.71 0.58 0.52 0.54 0.53 0.47 0.40 0.37 0.35 0.36 0.36 0.35 0.35 0.33 0.29 0.27 0.29 0.30"}, "peaks_in_eV_(and_Mb)": {"r²SCAN, whole hole": "535.5 (1.39)", "r²SCAN, half a hole": "535.0 (0.86), 537.8 (1.19), 539.2 (1.38)", "LAK, whole hole": "535.5 (1.40)"}, "edge_eV": {"r²SCAN, whole hole": 533.56, "r²SCAN, half a hole": 533.65, "LAK, whole hole": 533.49}, "mean_energy_eV": {"r²SCAN, whole hole": 538.93, "r²SCAN, half a hole": 539.68, "LAK, whole hole": 538.86}}, "change_from_the_perfect_film_eV": {"edge": {"r²SCAN, whole hole": 2.17, "r²SCAN, half a hole": 2.34, "LAK, whole hole": 2.23}, "mean energy": {"r²SCAN, whole hole": 0.75, "r²SCAN, half a hole": 1.27, "LAK, whole hole": 0.76}}, "run_times": ["r²SCAN ground state, with core levels and field gradients, in VASP, 2 runs (168 to 169 atoms): 788 to 1,159 s each on 16 vCPUs (AMD EPYC).", "r²SCAN single point with a core hole, and its absorption at that density, in VASP, 2 runs (168 to 169 atoms): 1,550 to 2,186 s each on 16 vCPUs (AMD EPYC).", "r²SCAN single point with half a core hole, and its absorption at that density, in VASP, 2 runs (168 to 169 atoms): 1,582 to 3,232 s each on 16 vCPUs (AMD EPYC, Intel Xeon).", "LAK single point with a core hole, and its absorption at that density, in VASP, 2 runs (168 to 169 atoms): 2,028 to 3,716 s each on 16 vCPUs (AMD EPYC, Intel Xeon).", "LAK ground state, with core levels and field gradients, in VASP, 2 runs (168 to 169 atoms): 788 to 1,158 s each on 16 vCPUs (AMD EPYC)."]}